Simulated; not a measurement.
{"material": "amorphous Hf₀.₈P₀.₂O₂.₁ on Ge", "family": "amorphous insulators on silicon, germanium and other cubic channels", "design": {"channel": "Ge", "host": "Hf", "guest": "P", "share": 0.2, "nitrogen": 0}, "what": "one periodic stack of amorphous Hf₀.₈P₀.₂O₂.₁ and Ge(001), with two interfaces", "formula": "Hf32Ge88O100P8", "method": "A stack is periodic, with two abrupt interfaces on Ge(001), and has no native oxide, interlayer, hydrogen or fixed charge. The insulator has just enough extra anions to take the electrons of the faces' cut bonds. The insulator was melted and quenched between the faces by the learned potential PET-MAD, with every mass set to 25 u, under restraints that keep the channel whole, its back bonds free of anions, the anions apart and the film unpolarised. Then r²SCAN relaxed it for up to about eight steps at one k-point, with the channel's inner planes held, and lined up the two sides by the potentials at their atoms. The insulator's edges are medians over 6 cells of the glass alone, which PET-MAD quenched and r²SCAN relaxed. They are from PBE0 with 1/ε∞ of exact exchange, in one snapshot of PET-MAD's zero-point and 300 K vibrations. The channel's edges are HSE06's at r²SCAN's lattice, with the valence edge raised as spin–orbit coupling raises r²SCAN's. The code is our DFT code, but for the channel's lattice and spin–orbit shift and the glass's ε∞, which are VASP's.", "check_against_measurements": {"summary": "This method failed its check, against internal photoemission from one group on 12 channels and photoemission from seven groups on silicon. Between channels, a change in the insulator's conduction edge over the channel's valence edge was 0.68 eV off (root mean square), where 0.5 was allowed and predicting no change gives 0.70. A change of insulator was 0.69 eV off for electrons, against 0.64, and 0.87 for holes, against 0.92. Without silica, both were about twice as far off as predicting no change. Against internal photoemission, the conduction edges of insulators other than silica lay 0.5 eV too low on silicon, on average, and 0.5 eV too high on germanium. Barriers for holes were 0.7 eV too high on average, and Al₂O₃'s and HfO₂'s on silicon 0.9 to 2.3 eV too high. Nine of the alloy channels weren't compared, SiGe among them. The channel's gap, which the barrier for electrons subtracts, is unchecked, as are the density, the permittivity and the bonds.", "properties": {}}, "caveats": ["The potential feels no long-range field, and it sets where the ions near the interface end up, and so the interface's dipole. Melting eight pairs again in r²SCAN moved their mean barriers by up to 0.7 eV, and the standard errors leave that out.", "A stack has a gap if r²SCAN gives it over 0.3 eV at its one k-point. The others are averaged in, and the mean is unsound if they are the majority.", "By our own rule, a cell is partly crystallised if its cations' strongest Bragg peak is over half a perfect crystal's. Glassy ones have 0.15 to 0.4 of it, and some lie between.", "The hybrid's gaps of these glasses can miss those of real films by about 2 eV either way. Silica's is 9.9 eV against a measured 8.9 (Afanas'ev and Stesmans, 2000)."], "against_photoemission": "This very pair wasn't compared. In the check's HfO₂ on Ge, the insulator's conduction edge over the channel's valence edge is 0.52 eV above one group's measured value, and the barrier for holes is within 0.1 eV of what follows from that group's gap of the insulator. This design may miss by another amount.", "this_stack": {"electron_barrier_ev": 2.653, "hole_barrier_ev": 3.686, "r2scan_gap_at_one_k_point_ev": 0.719}, "mean_of_all_stacks": {"electron_barrier_ev": 3.07, "hole_barrier_ev": 3.269, "percent_with_a_gap": 90.0}, "partly_crystallised": false, "strongest_bragg_peak_of_the_cations": 0.296, "mean_atom_of_the_channel_faces": {"bonds_to_insulator_anions": 2.062, "bonds_to_insulator_cations": 0.0, "bonds_along_the_face": 0.0, "share_with_under_four_bonds": 0.0}, "largest_force_left_ev_angstrom": 0.503, "quench_ps": 13.8, "structure_from_learned_potential": {"lattice_angstrom": [[11.361, 0.0, 0.0], [0.0, 11.361, 0.0], [0.0, 0.0, 31.208]], "sites_fractional": [["Ge", 0.992, 0.9727, 0.4621], ["Ge", 0.2849, 0.2599, 0.4555], ["Ge", 0.9954, 0.4867, 0.453], ["Ge", 0.2638, 0.7821, 0.454], ["Ge", 0.5, 0.9784, 0.4603], ["Ge", 0.7777, 0.2862, 0.4591], ["Ge", 0.4328, 0.5082, 0.4658], ["Ge", 0.7879, 0.7613, 0.454], ["Ge", 0.1359, 0.3706, 0.411], ["Ge", 0.3924, 0.121, 0.4113], ["Ge", 0.1212, 0.8814, 0.4087], ["Ge", 0.3606, 0.6318, 0.408], ["Ge", 0.6172, 0.3928, 0.4159], ["Ge", 0.8804, 0.1267, 0.4178], ["Ge", 0.6387, 0.8713, 0.4128], ["Ge", 0.8816, 0.6175, 0.4067], ["Ge", 0.0028, 0.246, 0.3673], ["Ge", 0.2532, 0.004, 0.3656], ["Ge", 0.0028, 0.7503, 0.3639], ["Ge", 0.2475, 0.4988, 0.3634], ["Ge", 0.511, 0.2558, 0.3665], ["Ge", 0.7559, 0.0056, 0.3674], ["Ge", 0.5045, 0.7506, 0.3664], ["Ge", 0.7457, 0.4971, 0.3646], ["Ge", 0.125, 0.125, 0.3185], ["Ge", 0.375, 0.375, 0.3185], ["Ge", 0.125, 0.625, 0.3185], ["Ge", 0.375, 0.875, 0.3185], ["Ge", 0.625, 0.125, 0.3185], ["Ge", 0.875, 0.375, 0.3185], ["Ge", 0.625, 0.625, 0.3185], ["Ge", 0.875, 0.875, 0.3185], ["Ge", 0.0, 0.0, 0.273], ["Ge", 0.25, 0.25, 0.273], ["Ge", 0.0, 0.5, 0.273], ["Ge", 0.25, 0.75, 0.273], ["Ge", 0.5, 0.0, 0.273], ["Ge", 0.75, 0.25, 0.273], ["Ge", 0.5, 0.5, 0.273], ["Ge", 0.75, 0.75, 0.273], ["Ge", 0.125, 0.375, 0.2275], ["Ge", 0.375, 0.125, 0.2275], ["Ge", 0.125, 0.875, 0.2275], ["Ge", 0.375, 0.625, 0.2275], ["Ge", 0.625, 0.375, 0.2275], ["Ge", 0.875, 0.125, 0.2275], ["Ge", 0.625, 0.875, 0.2275], ["Ge", 0.875, 0.625, 0.2275], ["Ge", 0.0, 0.25, 0.182], ["Ge", 0.25, 0.0, 0.182], ["Ge", 0.0, 0.75, 0.182], ["Ge", 0.25, 0.5, 0.182], ["Ge", 0.5, 0.25, 0.182], ["Ge", 0.75, 0.0, 0.182], ["Ge", 0.5, 0.75, 0.182], ["Ge", 0.75, 0.5, 0.182], ["Ge", 0.125, 0.125, 0.1365], ["Ge", 0.375, 0.375, 0.1365], ["Ge", 0.125, 0.625, 0.1365], ["Ge", 0.375, 0.875, 0.1365], ["Ge", 0.625, 0.125, 0.1365], ["Ge", 0.875, 0.375, 0.1365], ["Ge", 0.625, 0.625, 0.1365], ["Ge", 0.875, 0.875, 0.1365], ["Ge", 0.0037, 0.9963, 0.0884], ["Ge", 0.2555, 0.2454, 0.0932], ["Ge", 0.9927, 0.5044, 0.0915], ["Ge", 0.2494, 0.7556, 0.0899], ["Ge", 0.5, 0.0019, 0.088], ["Ge", 0.7467, 0.255, 0.0892], ["Ge", 0.4998, 0.5012, 0.0923], ["Ge", 0.7511, 0.7549, 0.0884], ["Ge", 0.1313, 0.3793, 0.055], ["Ge", 0.3795, 0.1368, 0.0424], ["Ge", 0.1312, 0.8721, 0.0381], ["Ge", 0.384, 0.6348, 0.049], ["Ge", 0.6117, 0.3776, 0.0434], ["Ge", 0.8802, 0.1321, 0.047], ["Ge", 0.6291, 0.8829, 0.0415], ["Ge", 0.877, 0.6284, 0.0415], ["Ge", 0.0351, 0.2411, 0.0084], ["Ge", 0.2414, 0.0279, 0.9953], ["Ge", 0.041, 0.7066, 0.9929], ["Ge", 0.25, 0.5076, 0.012], ["Ge", 0.4516, 0.3022, 0.9947], ["Ge", 0.7478, 0.0275, 0.0006], ["Ge", 0.5137, 0.7392, 0.9987], ["Ge", 0.7181, 0.5246, 0.0012], ["O", 0.7264, 0.4839, 0.523], ["O", 0.4945, 0.9708, 0.6725], ["Hf", 0.5649, 0.6585, 0.7076], ["Hf", 0.2488, 0.3319, 0.8116], ["Hf", 0.0779, 0.8754, 0.7133], ["O", 0.5363, 0.5019, 0.8946], ["O", 0.3029, 0.1446, 0.6722], ["O", 0.5317, 0.9722, 0.5186], ["O", 0.8652, 0.2476, 0.8137], ["O", 0.9738, 0.9893, 0.5937], ["O", 0.9036, 0.2342, 0.7324], ["O", 0.3045, 0.5031, 0.6736], ["O", 0.1, 0.2041, 0.6048], ["O", 0.5617, 0.5879, 0.4835], ["O", 0.2634, 0.9112, 0.7016], ["O", 0.3983, 0.3112, 0.7751], ["O", 0.2322, 0.7661, 0.5086], ["O", 0.5187, 0.3074, 0.857], ["O", 0.0269, 0.5633, 0.82], ["O", 0.1032, 0.7155, 0.7417], ["O", 0.7901, 0.3867, 0.6922], ["O", 0.9498, 0.292, 0.8892], ["O", 0.8291, 0.6944, 0.787], ["O", 0.3857, 0.8764, 0.458], ["O", 0.6606, 0.6486, 0.8371], ["Hf", 0.3055, 0.3712, 0.5409], ["Hf", 0.4715, 0.6788, 0.8034], ["O", 0.2911, 0.5756, 0.5943], ["O", 0.197, 0.2252, 0.7542], ["O", 0.3241, 0.3025, 0.5971], ["Hf", 0.8287, 0.8523, 0.672], ["O", 0.0759, 0.9798, 0.5092], ["P", 0.4692, 0.4332, 0.8598], ["O", 0.628, 0.3992, 0.5938], ["O", 0.8352, 0.952, 0.9634], ["O", 0.2958, 0.7396, 0.8065], ["O", 0.1585, 0.2494, 0.9096], ["O", 0.9982, 0.7367, 0.9381], ["Hf", 0.7601, 0.3309, 0.5633], ["O", 0.017, 0.3416, 0.9629], ["O", 0.9826, 0.3058, 0.664], ["P", 0.5023, 0.992, 0.5663], ["Hf", 0.4315, 0.9211, 0.913], ["O", 0.7868, 0.4807, 0.8031], ["Hf", 0.4692, 0.1629, 0.8179], ["O", 0.4262, 0.7934, 0.9571], ["O", 0.7807, 0.2107, 0.6156], ["O", 0.2409, 0.7125, 0.6536], ["Hf", 0.2778, 0.0768, 0.7302], ["O", 0.485, 0.2584, 0.9433], ["Hf", 0.9235, 0.4072, 0.8368], ["O", 0.333, 0.5357, 0.5118], ["O", 0.631, 0.1881, 0.7984], ["Hf", 0.6519, 0.1116, 0.6474], ["O", 0.4756, 0.8705, 0.5889], ["Hf", 0.3512, 0.865, 0.6492], ["O", 0.5171, 0.7988, 0.7617], ["Hf", 0.76, 0.1317, 0.7674], ["O", 0.4192, 0.7736, 0.8666], ["P", 0.2407, 0.5826, 0.6401], ["O", 0.8853, 0.8643, 0.4773], ["Hf", 0.0413, 0.1668, 0.7767], ["O", 0.4909, 0.0588, 0.8704], ["O", 0.9084, 0.4037, 0.583], ["O", 0.2356, 0.4788, 0.7678], ["Hf", 0.7035, 0.5871, 0.9054], ["O", 0.7034, 0.9571, 0.7792], ["O", 0.7521, 0.7476, 0.9151], ["O", 0.6735, 0.8085, 0.7033], ["O", 0.8657, 0.5457, 0.879], ["O", 0.0816, 0.4588, 0.8974], ["Hf", 0.8516, 0.8718, 0.8002], ["O", 0.6545, 0.6, 0.6529], ["P", 0.2838, 0.7838, 0.8525], ["Hf", 0.1723, 0.6207, 0.5375], ["O", 0.1292, 0.0118, 0.7599], ["O", 0.5671, 0.9803, 0.9416], ["O", 0.1494, 0.5962, 0.9807], ["Hf", 0.3807, 0.4467, 0.7299], ["O", 0.1994, 0.7061, 0.8776], ["O", 0.7375, 0.7006, 0.5048], ["Hf", 0.6425, 0.4076, 0.6559], ["O", 0.417, 0.6112, 0.7457], ["O", 0.6458, 0.5994, 0.7619], ["O", 0.7498, 0.1721, 0.8912], ["O", 0.0626, 0.5782, 0.4908], ["Hf", 0.0836, 0.5591, 0.7608], ["O", 0.6766, 0.1514, 0.98], ["Hf", 0.0974, 0.9017, 0.566], ["O", 0.4103, 0.3524, 0.4799], ["P", 0.9135, 0.3468, 0.7035], ["O", 0.5361, 0.4695, 0.7019], ["O", 0.0721, 0.1339, 0.8375], ["O", 0.0699, 0.3457, 0.8056], ["O", 0.2395, 0.2345, 0.5091], ["O", 0.2941, 0.1762, 0.8398], ["O", 0.1145, 0.5271, 0.6387], ["O", 0.4714, 0.7339, 0.6584], ["Hf", 0.9556, 0.1108, 0.6367], ["O", 0.81, 0.9542, 0.8605], ["Hf", 0.8786, 0.8668, 0.9113], ["O", 0.7352, 0.2356, 0.5103], ["O", 0.2883, 0.0134, 0.9387], ["O", 0.1457, 0.4333, 0.5528], ["Hf", 0.6019, 0.1444, 0.9202], ["O", 0.7482, 0.8112, 0.617], ["O", 0.811, 0.0218, 0.661], ["O", 0.125, 0.1296, 0.9858], ["Hf", 0.8918, 0.1163, 0.8624], ["O", 0.3999, 0.0769, 0.5716], ["O", 0.2331, 0.9518, 0.6069], ["P", 0.7354, 0.6041, 0.7982], ["O", 0.7643, 0.4783, 0.9508], ["O", 0.0774, 0.7324, 0.5709], ["O", 0.6097, 0.0432, 0.5889], ["Hf", 0.026, 0.6427, 0.8794], ["Hf", 0.6034, 0.7307, 0.612], ["O", 0.9061, 0.0458, 0.7949], ["O", 0.3378, 0.407, 0.9818], ["O", 0.014, 0.0192, 0.9018], ["Hf", 0.2686, 0.143, 0.6124], ["Hf", 0.568, 0.9474, 0.7321], ["O", 0.2581, 0.9158, 0.8616], ["O", 0.9086, 0.8774, 0.7378], ["O", 0.6123, 0.6289, 0.9759], ["O", 0.9923, 0.8101, 0.6636], ["O", 0.6644, 0.0957, 0.7148], ["O", 0.5957, 0.6345, 0.5596], ["P", 0.0575, 0.3364, 0.9157], ["O", 0.9032, 0.3753, 0.4754], ["O", 0.4861, 0.5046, 0.8176], ["Hf", 0.1753, 0.0807, 0.8845], ["O", 0.9575, 0.7861, 0.8537], ["O", 0.5658, 0.2536, 0.6607], ["O", 0.4306, 0.05, 0.7637], ["P", 0.6581, 0.596, 0.5185], ["Hf", 0.061, 0.3819, 0.6059], ["O", 0.0513, 0.0469, 0.6817], ["O", 0.3326, 0.4227, 0.8616], ["O", 0.9785, 0.4467, 0.7262]]}, "structure_after_r2scan": {"lattice_angstrom": [[11.361, 0.0, 0.0], [0.0, 11.361, 0.0], [0.0, 0.0, 31.208]], "sites_fractional": [["Ge", 0.9873, 0.9709, 0.458], ["Ge", 0.2788, 0.2563, 0.4499], ["Ge", 0.9924, 0.4811, 0.4515], ["Ge", 0.2592, 0.7813, 0.4548], ["Ge", 0.4899, 0.9753, 0.4585], ["Ge", 0.772, 0.2849, 0.4537], ["Ge", 0.4356, 0.5026, 0.4687], ["Ge", 0.7833, 0.758, 0.4516], ["Ge", 0.1327, 0.3705, 0.4085], ["Ge", 0.3919, 0.1185, 0.409], ["Ge", 0.1204, 0.8788, 0.4073], ["Ge", 0.3596, 0.628, 0.4119], ["Ge", 0.6131, 0.3981, 0.4169], ["Ge", 0.8766, 0.1259, 0.4155], ["Ge", 0.6315, 0.869, 0.413], ["Ge", 0.8814, 0.6164, 0.406], ["Ge", 0.0004, 0.2445, 0.3653], ["Ge", 0.2526, 0.0016, 0.3641], ["Ge", 0.002, 0.7485, 0.3626], ["Ge", 0.2483, 0.5005, 0.3632], ["Ge", 0.511, 0.2581, 0.3659], ["Ge", 0.7523, 0.0019, 0.3665], ["Ge", 0.4996, 0.747, 0.3667], ["Ge", 0.7442, 0.4971, 0.3641], ["Ge", 0.125, 0.125, 0.3185], ["Ge", 0.375, 0.375, 0.3185], ["Ge", 0.125, 0.625, 0.3185], ["Ge", 0.375, 0.875, 0.3185], ["Ge", 0.625, 0.125, 0.3185], ["Ge", 0.875, 0.375, 0.3185], ["Ge", 0.625, 0.625, 0.3185], ["Ge", 0.875, 0.875, 0.3185], ["Ge", 0.0, 0.0, 0.273], ["Ge", 0.25, 0.25, 0.273], ["Ge", 0.0, 0.5, 0.273], ["Ge", 0.25, 0.75, 0.273], ["Ge", 0.5, 0.0, 0.273], ["Ge", 0.75, 0.25, 0.273], ["Ge", 0.5, 0.5, 0.273], ["Ge", 0.75, 0.75, 0.273], ["Ge", 0.125, 0.375, 0.2275], ["Ge", 0.375, 0.125, 0.2275], ["Ge", 0.125, 0.875, 0.2275], ["Ge", 0.375, 0.625, 0.2275], ["Ge", 0.625, 0.375, 0.2275], ["Ge", 0.875, 0.125, 0.2275], ["Ge", 0.625, 0.875, 0.2275], ["Ge", 0.875, 0.625, 0.2275], ["Ge", 0.0, 0.25, 0.182], ["Ge", 0.25, 0.0, 0.182], ["Ge", 0.0, 0.75, 0.182], ["Ge", 0.25, 0.5, 0.182], ["Ge", 0.5, 0.25, 0.182], ["Ge", 0.75, 0.0, 0.182], ["Ge", 0.5, 0.75, 0.182], ["Ge", 0.75, 0.5, 0.182], ["Ge", 0.125, 0.125, 0.1365], ["Ge", 0.375, 0.375, 0.1365], ["Ge", 0.125, 0.625, 0.1365], ["Ge", 0.375, 0.875, 0.1365], ["Ge", 0.625, 0.125, 0.1365], ["Ge", 0.875, 0.375, 0.1365], ["Ge", 0.625, 0.625, 0.1365], ["Ge", 0.875, 0.875, 0.1365], ["Ge", 0.0007, 0.9962, 0.0883], ["Ge", 0.2518, 0.2463, 0.0928], ["Ge", 0.9903, 0.5041, 0.0916], ["Ge", 0.2456, 0.7571, 0.0902], ["Ge", 0.4962, 0.0024, 0.0882], ["Ge", 0.7439, 0.2547, 0.0899], ["Ge", 0.4977, 0.5014, 0.0924], ["Ge", 0.7479, 0.7561, 0.088], ["Ge", 0.1227, 0.375, 0.0533], ["Ge", 0.3705, 0.1325, 0.0409], ["Ge", 0.122, 0.8667, 0.0367], ["Ge", 0.3747, 0.6308, 0.0494], ["Ge", 0.6047, 0.3724, 0.0434], ["Ge", 0.8693, 0.1264, 0.0466], ["Ge", 0.6184, 0.8794, 0.0405], ["Ge", 0.8681, 0.6232, 0.0409], ["Ge", 0.0235, 0.2333, 0.0085], ["Ge", 0.2277, 0.0234, 0.9946], ["Ge", 0.0294, 0.6982, 0.9926], ["Ge", 0.2423, 0.5039, 0.0113], ["Ge", 0.4423, 0.2978, 0.9948], ["Ge", 0.7369, 0.0213, 0.9997], ["Ge", 0.5007, 0.7334, 0.9982], ["Ge", 0.7074, 0.5188, 0.0017], ["O", 0.7041, 0.4766, 0.5238], ["O", 0.428, 0.9359, 0.6764], ["Hf", 0.5305, 0.6336, 0.7037], ["Hf", 0.219, 0.3046, 0.8131], ["Hf", 0.0443, 0.836, 0.7205], ["O", 0.5147, 0.4755, 0.8923], ["O", 0.3123, 0.1637, 0.6754], ["O", 0.5305, 0.9968, 0.5147], ["O", 0.8409, 0.2348, 0.8099], ["O", 0.9868, 0.9621, 0.5876], ["O", 0.8679, 0.2197, 0.7265], ["O", 0.2608, 0.468, 0.6757], ["O", 0.0996, 0.1987, 0.5959], ["O", 0.5437, 0.6025, 0.4933], ["O", 0.2173, 0.8831, 0.7062], ["O", 0.3677, 0.2832, 0.7763], ["O", 0.2196, 0.7572, 0.5092], ["O", 0.4963, 0.2807, 0.8538], ["O", 0.9899, 0.5469, 0.8205], ["O", 0.0626, 0.6811, 0.7466], ["O", 0.7905, 0.3971, 0.6836], ["O", 0.9189, 0.2745, 0.8888], ["O", 0.7894, 0.682, 0.7871], ["O", 0.3711, 0.8824, 0.4672], ["O", 0.6221, 0.6327, 0.8353], ["Hf", 0.2954, 0.3456, 0.538], ["Hf", 0.438, 0.6528, 0.8003], ["O", 0.2661, 0.5697, 0.6009], ["O", 0.164, 0.2043, 0.7558], ["O", 0.3257, 0.2753, 0.5931], ["Hf", 0.7924, 0.8684, 0.6843], ["O", 0.0759, 0.9728, 0.5037], ["P", 0.4461, 0.4066, 0.858], ["O", 0.6188, 0.3629, 0.594], ["O", 0.8238, 0.9322, 0.9664], ["O", 0.2651, 0.7225, 0.8046], ["O", 0.1293, 0.235, 0.9057], ["O", 0.9762, 0.7215, 0.9381], ["Hf", 0.7496, 0.3148, 0.5576], ["O", 0.9943, 0.3267, 0.9618], ["O", 0.9681, 0.2826, 0.6592], ["P", 0.4868, 0.9949, 0.5622], ["Hf", 0.4072, 0.9071, 0.9112], ["O", 0.7533, 0.466, 0.802], ["Hf", 0.4398, 0.1368, 0.8128], ["O", 0.4139, 0.7772, 0.9547], ["O", 0.8062, 0.1741, 0.5996], ["O", 0.1979, 0.6798, 0.6656], ["Hf", 0.2305, 0.0657, 0.7202], ["O", 0.4701, 0.2507, 0.9432], ["Hf", 0.8888, 0.3928, 0.8367], ["O", 0.33, 0.5185, 0.5151], ["O", 0.5905, 0.1701, 0.7812], ["Hf", 0.6872, 0.0888, 0.6371], ["O", 0.487, 0.8673, 0.5802], ["Hf", 0.3026, 0.8292, 0.6539], ["O", 0.4796, 0.7714, 0.7572], ["Hf", 0.7264, 0.1037, 0.759], ["O", 0.3885, 0.753, 0.8651], ["P", 0.2042, 0.5585, 0.6442], ["O", 0.8797, 0.8635, 0.4732], ["Hf", 0.001, 0.1568, 0.7754], ["O", 0.4709, 0.0361, 0.8668], ["O", 0.8929, 0.3967, 0.5756], ["O", 0.2174, 0.4539, 0.7711], ["Hf", 0.6739, 0.5733, 0.906], ["O", 0.6581, 0.9371, 0.7807], ["O", 0.7251, 0.7345, 0.9137], ["O", 0.6335, 0.783, 0.6978], ["O", 0.8312, 0.5309, 0.8782], ["O", 0.0488, 0.4431, 0.8958], ["Hf", 0.8036, 0.8572, 0.805], ["O", 0.6338, 0.5886, 0.6519], ["P", 0.2549, 0.7648, 0.8511], ["Hf", 0.1698, 0.6028, 0.5385], ["O", 0.0661, 0.0059, 0.7481], ["O", 0.5338, 0.9752, 0.9421], ["O", 0.1401, 0.5911, 0.9799], ["Hf", 0.3523, 0.4129, 0.7287], ["O", 0.1681, 0.6868, 0.8751], ["O", 0.7442, 0.6879, 0.5018], ["Hf", 0.6304, 0.3964, 0.6547], ["O", 0.3869, 0.5792, 0.7429], ["O", 0.6115, 0.5796, 0.7597], ["O", 0.7144, 0.1662, 0.8823], ["O", 0.061, 0.5658, 0.4909], ["Hf", 0.0604, 0.5205, 0.7642], ["O", 0.6737, 0.1376, 0.9718], ["Hf", 0.1116, 0.8798, 0.5576], ["O", 0.402, 0.343, 0.4769], ["P", 0.8981, 0.3287, 0.6977], ["O", 0.5024, 0.44, 0.6958], ["O", 0.045, 0.1172, 0.8344], ["O", 0.0401, 0.3382, 0.8051], ["O", 0.2221, 0.2249, 0.5013], ["O", 0.2694, 0.1482, 0.8397], ["O", 0.0788, 0.5085, 0.637], ["O", 0.4397, 0.7112, 0.6524], ["Hf", 0.9744, 0.0892, 0.6272], ["O", 0.7759, 0.9411, 0.864], ["Hf", 0.8549, 0.8523, 0.9126], ["O", 0.7235, 0.2295, 0.5034], ["O", 0.2642, 0.9994, 0.9372], ["O", 0.1424, 0.42, 0.5533], ["Hf", 0.5755, 0.1334, 0.9167], ["O", 0.699, 0.883, 0.6265], ["O", 0.8454, 0.0328, 0.6658], ["O", 0.1112, 0.1234, 0.9841], ["Hf", 0.86, 0.1032, 0.8601], ["O", 0.3673, 0.0537, 0.5664], ["O", 0.2282, 0.9215, 0.6064], ["P", 0.6988, 0.588, 0.7968], ["O", 0.7443, 0.4687, 0.9508], ["O", 0.0755, 0.7175, 0.5708], ["O", 0.5751, 0.0695, 0.5877], ["Hf", 0.9939, 0.6274, 0.8787], ["Hf", 0.5902, 0.7496, 0.6175], ["O", 0.862, 0.0313, 0.7961], ["O", 0.3331, 0.4059, 0.9813], ["O", 0.9846, 0.0051, 0.8997], ["Hf", 0.2593, 0.1273, 0.6172], ["Hf", 0.5187, 0.926, 0.7308], ["O", 0.2274, 0.8963, 0.8604], ["O", 0.8718, 0.8631, 0.7441], ["O", 0.5974, 0.6196, 0.9767], ["O", 0.9497, 0.8094, 0.6697], ["O", 0.6624, 0.0177, 0.7051], ["O", 0.6251, 0.6519, 0.5657], ["P", 0.0283, 0.3203, 0.9142], ["O", 0.8939, 0.3742, 0.473], ["O", 0.4575, 0.4792, 0.8158], ["Hf", 0.1469, 0.0624, 0.8825], ["O", 0.9238, 0.7707, 0.8542], ["O", 0.6272, 0.2252, 0.6674], ["O", 0.388, 0.029, 0.7605], ["P", 0.6558, 0.5996, 0.5217], ["Hf", 0.0391, 0.3665, 0.6014], ["O", 0.1125, 0.0647, 0.6654], ["O", 0.3103, 0.3941, 0.862], ["O", 0.9742, 0.4134, 0.7237]]}, "definitions": "The barrier for holes is the channel's valence edge less the insulator's, and that for electrons is the insulator's conduction edge less the channel's. By our own rule, the glass's valence edge passes over one filled level for every 20 anions, which in oxides usually puts it 0.2 to 0.7 eV under the highest, and with nitrogen can put it further. Its conduction edge passes over up to as many empty levels that are spread over fewer than ten atoms.", "run_times": ["r²SCAN and HSE06 on the channel's crystal in our DFT code (8 atoms): 44 s on 16 vCPUs (Intel Xeon).", "melt, quench and vibrations of the glass with PET-MAD, 6 runs (93 atoms): 1,009 to 1,897 s each on 4 vCPUs (AMD EPYC, Intel Xeon).", "r²SCAN relaxation of the glass in our DFT code, 6 runs (93 atoms): 113 to 845 s each on 16 vCPUs (AMD EPYC).", "levels of the glass in our DFT code, once with HSE06 and twice with dielectric-dependent PBE0, 6 runs (93 atoms): 370 to 1,429 s each on 16 vCPUs (AMD EPYC, Intel Xeon).", "melt and quench of the insulator on the channel with PET-MAD, 10 runs (228 atoms): 677 to 1,354 s each on 16 vCPUs (AMD EPYC, Intel Xeon).", "r²SCAN relaxation of the stack in our DFT code, 10 runs (228 atoms): 340 to 886 s each on 16 vCPUs (AMD EPYC, Intel Xeon)."]}